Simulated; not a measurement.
{"formula": "CaV3O7", "space_group": "Pnma", "property": "surface energy and band edges", "of": {"face": "(1 0 0)", "termination": "Ca, with 2 O at 1.28 Å, O at 1.46 Å and 2 V at 2.82 Å beneath it as cut"}, "method": {"name": "r²SCAN+U (U = 1 eV on V) on a slab, with HSE06 for the band edges that are marked so", "program": "dft", "known_error": "Magnets with a gap are untested, and on ten faces of other crystals ionisation energies were on average 0.8 eV too low in r²SCAN and 0.4 eV off in HSE06, and up to 1.7 and 1.1 too low. No slab in those tests had a U."}, "notes": ["The slab was started in the crystal's magnetic order, and no other was tried at the face.", "The band edges are the crystal's own, and leave out the face's states in the gap.", "The moments are sizes, for each element's outermost atoms, however deep those lie. Each is within a sphere whose radius is about 0.4 of its atom's shortest bond, so a change in that bond at the face changes the value by that alone.", "The cut isn't flat, but goes round some atoms.", "The cut breaks 14.7 Ca–O (2.41 to 2.46 Å) bonds per nm², for the two new faces together.", "In the slab's middle, the orbitals that have a U started from the crystal's own filling. Near its faces they went on from a thinner slab's, which had started from that too. The free atoms were slightly shaken. The outer ions' other fillings weren't searched, and one may lie lower.", "The slab is bare and stoichiometric. A learned potential (PET-OMat) chose its cut and starting positions, from which r²SCAN+U relaxed it, with its middle held. A reconstruction may have been missed.", "The remaining notes are on the crystal's structure and ground state.", "r²SCAN+U can choose the wrong magnetic order, or give one to a crystal that really has none.", "A U can give moments to a compound with one d electron that really has none, as it does the metal SrVO₃, and VO₂, whose ions really pair."], "caution": "Some of these results are doubtful; see the notes after them.", "structure": {"cell": {"a": 10.517, "b": 10.344, "c": 5.275}, "sites": [["Ca", "4c", 0.0818, 0.25, 0.1933], ["V", "4c", 0.2893, 0.25, 0.7026], ["V", "8d", 0.1865, 0.5214, 0.7113], ["O", "4c", 0.4433, 0.25, 0.6872], ["O", "8d", 0.0401, 0.5683, 0.7298], ["O", "8d", 0.22, 0.1198, 0.4698], ["O", "8d", 0.226, 0.12, 0.9454]], "relaxed_in": "r²SCAN+U (U = 1 eV on V)", "starting_structure": "a measured one from the Crystallography Open Database", "slab": {"atoms": 88, "thickness_A": 21.0, "surface_cell": {"a": 5.27, "b": 10.34, "gamma": 90.0}}}, "values": {"surface_energy_J_per_m2": 0.78, "ionisation_energy_eV": 3.28, "electron_affinity_eV": 0.97, "ionisation_energy_hse06_eV": 4.28, "electron_affinity_hse06_eV": 0.39, "gap_at_face_eV": 1.44, "filled_surface_states_above_valence_top_eV": 0.19, "empty_surface_states_below_conduction_bottom_eV": 0.69, "tensile_surface_stress_averaged_over_directions_N_per_m": -0.3, "outer_atoms_move_out_from_slab_middle_A": {"Ca": -0.61}, "moment_within_spheres_of_topmost_atoms_μB": {"V": 0.71}, "their_moment_within_spheres_in_the_crystal_μB": {"V": 0.69}}, "ground_state": {"method": "r²SCAN+U", "program": "dft", "energy_above_hull_meV_per_atom": 1, "magnetic_order": "antiferromagnetic", "kind_of_order_is_decided_in_this_method": false}, "notes_on_the_results": {"notes": ["In HSE06 the crystal and the slab may have their open shells in different states, so its band edges are less sure.", "The remaining notes are on the crystal's structure and ground state.", "The magnetic order is undecided, since the lowest states are too close to rank with confidence."]}, "run_times": {"this_property": ["The learned potential PET-OMat, first guess at the structure, which DFT may not use (44 atoms): 11 s on 4 vCPUs (AMD EPYC).", "The learned potential PET-OMat, screening and relaxations of candidate slabs, 5 runs: from 8 s (at most 96 atoms) to 19 min (at most 200 atoms, 9 faces) on 16 vCPUs (AMD EPYC), summing to 37 min.", "r²SCAN+U relaxation in a fixed cell, 8 runs (spin-polarised): from 63 s (44 atoms, 8 k-points, cell with vacuum, 6 steps) to 8.1 min (132 atoms, 4 k-points, cell with vacuum, 6 steps) on 16 vCPUs (AMD EPYC), summing to 27 min.", "r²SCAN+U relaxation in a fixed cell (220 atoms, 4 k-points, spin-polarised, cell with vacuum, 6 steps): 7.5 min on 32 vCPUs (AMD EPYC).", "r²SCAN+U single point, 12 runs (spin-polarised): from 25 s (44 atoms, 32 k-points) to 5.9 min (220 atoms, 4 k-points, cell with vacuum) on 16 vCPUs (AMD EPYC), summing to 20 min.", "r²SCAN+U single point with band energies, 4 runs (spin-polarised): from 17 s (44 atoms, 12 k-points, bands at 1 k-point) to 18 min (220 atoms, 4 k-points, bands at 14 k-points, cell with vacuum) on 16 vCPUs (AMD EPYC), summing to 32 min.", "HSE06 single point with band energies (44 atoms, 12 k-points, bands at 2 k-points, spin-polarised): 53 s on 32 vCPUs (AMD EPYC).", "HSE06 single point (44 atoms, 6 k-points, spin-polarised, cell with vacuum): 58 min on 16 vCPUs (AMD EPYC).", "HSE06 single point, 2 runs (spin-polarised, cell with vacuum): 1.7 h (88 atoms, 3 k-points) and 2.8 h (132 atoms, 2 k-points) on 32 vCPUs (AMD EPYC).", "Together these used 194 vCPU-hours.", "These runs were for 3 cuts of its faces together."]}}